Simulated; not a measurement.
{"formula": "BaYCuTe2Se", "space_group": "Cmcm", "property": "point defect", "of": {"defect": "Fe on Cu's site"}, "method": {"name": "HSE06 supercell at one k-point, with the atoms held where r²SCAN+rVV10 left them after a search in PBEsol, and corrected for its size", "program": "VASP 6.6.1, with our DFT code for the band gap and the permittivities, our DFT code for the step to the valence-band top, and pydefect 0.10.1 for the correction", "known_error": "Twelve levels of V to Ni in five semiconductors, none an oxide or halide, lay 0.2 eV too near the valence band on average and up to 0.75. Any check of this hybrid's levels against measurement, here or in the notes, used r²SCAN's step from the supercell's highest filled level to the valence-band top. None was repeated with the hybrid's own step, which is used here. That step is calculated in our DFT code, and is taken to be the same in VASP."}, "notes": ["Charges from +3 to −1 were calculated, in a supercell of 48 atoms whose images lie 9.8 Å apart. There, at one mean-value k-point, away from Γ, VASP relaxed 27 defect structures with PBEsol, and then, with r²SCAN+rVV10, the best at each charge that the defect held. A relaxation stops, often at its first step in the second functional, once it is predicted to gain under 4 meV more in the first or 8 meV in the second, and that gain is counted. One that runs out of steps may have up to 50 meV left. The size correction (after Kumagai and Oba) uses a static permittivity of 13.5 to 15.3 by axis.", "Where Fe has a partly filled d or f shell, its levels are less sure, since its structures and spins come from semilocal functionals, and a hybrid too can misplace such a shell.", "Only the nearest neighbours are listed, so longer bonds may be left out.", "The remaining notes are on the crystal's structure and ground state.", "r²SCAN+rVV10 puts Cu's and Ag's filled d levels too high, so such a compound's gap is typically 0.6 to 1.1 eV too narrow, and can close.", "With spin–orbit coupling a gap in r²SCAN+rVV10 is usually too narrow, so it needn't be nearer the real one than the gap without."], "values": {"host_band_gap_eV": 1.27, "stable_charges": [1, 0], "transition_levels": [{"charges": "+1/0", "above_valence_band_eV": 0.87, "below_conduction_band_eV": 0.4}]}, "structure": {"cell": {"a": 4.327, "b": 14.663, "c": 10.849}, "sites": [["Ba", "4c", 0, 0.2693, 0.25], ["Y", "4a", 0, 0, 0], ["Cu", "4c", 0, 0.5293, 0.25], ["Te", "8f", 0, 0.3595, 0.5609], ["Se", "4c", 0, 0.9383, 0.25]], "relaxed_in": "r²SCAN+rVV10", "starting_structure": "a calculated one from the Open Quantum Materials Database"}, "ground_state": {"method": "r²SCAN+rVV10", "program": "our DFT code", "energy_above_hull_meV_per_atom": 0, "magnetic_order": "none"}, "notes_on_the_results": {"notes": ["VASP then ran HSE06 on four of the defect's structures and on the perfect cell, with the atoms held. Those are the states that were stable in r²SCAN or might become so, with any other spin that lay lowest in PBEsol but that neither of the two could hold, and the hybrid hasn't tested any other charge. The valence-band top is the perfect cell's highest level, moved by HSE06's own step from its k-point to the true top, and the gap of 1.3 eV is HSE06's by our DFT code. These values leave out spin–orbit coupling, which narrows the ground state's gap by 0.14 eV. The step from the perfect cell's highest filled level to the valence-band top is 0.35 eV, by two HSE06 runs in our DFT code on r²SCAN+rVV10's structures: the perfect supercell at its one k-point, and the crystal's own cell on a k-mesh. Having only one k-point shifts that level, usually downwards through the exact exchange, and counting the step from it cancels that error.", "As the Fermi level rises through the gap, the defect's charge goes from +1 to 0. (+1/0) lies 0.87 eV above the valence-band top and 0.40 eV below the conduction-band bottom. No negative state was found to be stable in the gap.", "Counting from the valence-band top, the study from r²SCAN+rVV10's energies, in the same gap, has (+1/0) at 0.73 eV.", "At a charge of +1, with four unpaired electrons and 95% of the atoms' spin on one Fe, it has 2 Se at 2.50 Å and 2 Te at 2.68 Å, where Cu had 2 Se at 2.54 Å and 2 Te at 2.62 Å. At a charge of 0, with three unpaired electrons and 98% of the atoms' spin on one Fe, it has 2 Se at 2.54 Å and 2 Te at 2.71 Å, where Cu had 2 Se at 2.54 Å and 2 Te at 2.62 Å.", "In HSE06 some of the charge is in a band at a charge of +3, so that state is left out."]}, "run_times": {"this_property": ["Our DFT code, r²SCAN single point, 2 runs (12 atoms): 13 s (48 k-points) and 18 s (120 k-points) on 4 vCPUs (AMD EPYC).", "Our DFT code, r²SCAN single point with band energies (12 atoms, 80 k-points, bands at 71 k-points): 13 s on 16 vCPUs (AMD EPYC).", "Our DFT code, r²SCAN single point with band energies (12 atoms, 80 k-points, bands at 15 k-points): 19 s on 4 vCPUs (AMD EPYC).", "Our DFT code, HSE06 single point with band energies (12 atoms, 60 k-points, bands at 2 k-points): 3.5 min on 16 vCPUs (Intel Xeon).", "Our DFT code, HSE06 single point (12 atoms, 60 k-points): 2.0 min on 16 vCPUs (Intel Xeon).", "Our DFT code, r²SCAN single point with band energies (12 atoms, 81 k-points, bands at 4 k-points): 17 s on 4 vCPUs (Intel Xeon).", "Our DFT code, r²SCAN DFPT Γ-point phonons, permittivity and Born charges with their ground state (12 atoms, 80 k-points, 240-point k-mesh for the density and further k-points of its own for the field's response): 2.9 min on 16 vCPUs (Intel Xeon).", "pydefect, finite-size charge corrections, 31 runs: 2 to 3 s each on 4 vCPUs (AMD EPYC), summing to 73 s.", "Our DFT code, HSE06 single point of the perfect supercell for the step to the valence-band top (48 atoms, 1 k-point): 64 s on 16 vCPUs (Intel Xeon).", "Our DFT code, HSE06 single point with band edges for the step to the valence-band top (12 atoms, 72 k-points): 70 s on 16 vCPUs (Intel Xeon).", "Its runs, timed or not, include those on the perfect crystal, and the semilocal search for the defect's structures."]}}